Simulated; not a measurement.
{"formula": "Li3CuO3", "space_group": "P4_2/mnm", "property": "elastic stiffness", "method": {"name": "r²SCAN, from the stresses under strains of about 1% with the atoms relaxed, at 0 K", "program": "dft", "known_error": "In our tests of r²SCAN on semiconductors and insulators without moments, the bulk modulus was typically 6% from the measured one (167 crystals), and the shear modulus 4%, mostly too high (57)."}, "notes": ["The constants are the independent ones, in Voigt's notation, with x along a and y in the plane of a and b.", "The first three moduli are a polycrystal's, as Hill's means of Reuss's and Voigt's bounds, and they give the sound speeds and the Debye temperature. The hydrostatic bulk modulus is a single crystal's, in the limit of zero pressure. The minimum conductivity is Cahill's estimate of what vibrations alone would carry in the same solid fully disordered, at high temperature, and isn't the crystal's.", "An elastically stable crystal can still have unstable vibrations.", "The remaining notes are on the crystal's structure and ground state.", "In our tests on oxides and fluorides of Cu or Ag that is beyond divalent, the gap in r²SCAN was typically 45 to 65% narrower than HSE06's, which may itself be too wide."], "values": {"bulk_modulus_GPa": 86.1, "shear_modulus_GPa": 37.5, "young_modulus_GPa": 98.3, "poisson_ratio": 0.31, "elastically_stable": true, "elastic_constants_GPa": {"C11": 126, "C12": 69.7, "C13": 62.9, "C33": 132, "C44": 32.4, "C66": 69.8}, "density_g_per_cm3": 3.29, "hydrostatic_bulk_modulus_GPa": 86.1, "bulk_modulus_bounds_GPa": [86.1, 86.1], "shear_modulus_bounds_GPa": [35.6, 39.5], "universal_anisotropy_index": 0.54, "bulk_over_shear_modulus": 2.29, "young_moduli_along_x_y_z_GPa": [79.7, 79.7, 91.2], "linear_compressibilities_along_x_y_z_per_TPa": [3.85, 3.85, 3.92], "longitudinal_sound_speed_km_per_s": 6.43, "transverse_sound_speed_km_per_s": 3.38, "mean_sound_speed_km_per_s": 3.78, "debye_temperature_K": 530, "minimum_lattice_thermal_conductivity_W_per_m_K": 1.6}, "measured": ["Measured: density 3.17 g/cm³ (Li3AuO3 type, powder)."], "structure": {"cell": {"a": 8.658, "c": 3.563}, "sites": [["Li", "4f", 0.167, 0.167, 0], ["Li", "8i", 0.1404, 0.603, 0], ["Cu", "4f", 0.3867, 0.3867, 0], ["O", "4g", 0.3985, 0.6015, 0], ["O", "8i", 0.1776, 0.3877, 0]], "relaxed_in": "r²SCAN", "starting_structure": "a calculated one from the Materials Project"}, "ground_state": {"method": "r²SCAN", "program": "dft", "energy_above_hull_meV_per_atom": 0, "magnetic_order": "none"}, "run_times": {"this_property": ["r²SCAN relaxation in a fixed cell for the elastic constants, 5 runs (28 atoms, 72 k-points): from 10 s (1 step) to 18 s (4 steps) on 16 vCPUs (AMD EPYC), summing to 72 s."]}}